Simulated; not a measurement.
{"formula": "SrPbCl4", "space_group": "I4_1/amd", "property": "refractive index and optical absorption", "method": {"name": "r²SCAN with spin–orbit coupling, by independent particles, with the shift that would give HSE06's gap without the coupling, and without excitons, local fields or phonons", "program": "dft", "known_error": "In our tests it missed 15 measured gaps of compounds of Tl, Pb or Bi by 0.4 eV on average, mostly too low, and eight refractive indices were 4% too high."}, "notes": ["Each transition is smeared by 0.1 eV, which limits how well an onset is placed.", "In our tests on five halides of Tl or Pb, HSE06's gap with the coupling was 0.4 to 1.0 eV narrower than the measured one.", "The remaining notes are on the crystal's structure and ground state.", "Without spin–orbit coupling, the gap in r²SCAN+rVV10 of a halide of Tl or Pb is typically about 10% too narrow.", "With spin–orbit coupling a gap in r²SCAN+rVV10 is usually too narrow, so it needn't be nearer the real one than the gap without."], "structure": {"origin_choice": 2, "cell": {"a": 6.954, "c": 13.906}, "sites": [["Sr", "4a", 0, 0.75, 0.125], ["Pb", "4b", 0, 0.25, 0.375], ["Cl", "16f", 0.2495, 0, 0]], "relaxed_in": "r²SCAN+rVV10", "starting_structure": "a calculated one from the Alexandria database"}, "values": {"refractive_index_at_long_wavelengths": 1.93, "electronic_permittivity": 3.74, "refractive_index_at_589_nm": 1.99, "birefringence_at_long_wavelengths": 0.003, "birefringence_at_589_nm": 0.005, "abbe_number": 22, "onset_of_direct_absorption_at_1_per_μm_eV": 4.55, "onset_above_band_gap_eV": 0.29, "onset_of_direct_absorption_at_10_per_μm_eV": 4.65, "direct_absorption_at_589_nm_per_μm": 0, "efficiency_of_an_ideal_solar_cell_0.5_μm_thick_by_direct_absorption_percent": 0.0}, "ground_state": {"method": "r²SCAN+rVV10", "program": "dft", "energy_above_hull_meV_per_atom": 20, "magnetic_order": "none"}, "notes_on_the_results": {"notes": ["Every transition is moved up by 0.58 eV, which without the coupling would make the least direct gap 5.37 eV, as in HSE06. The coupling narrows r²SCAN's least direct gap by 0.82 eV, to 3.96 eV, which the shift makes 4.55 eV. It narrows r²SCAN's band gap by 0.76 eV, and the same change turns the 5.03 eV in HSE06 into 4.27 eV.", "The polarisations' onsets lie close together: their spread, from where one reaches 1 per μm to where all do, is 0.01 eV.", "Up to 12 eV, the mean ε₂, smoothed by 0.1 eV, has peaks of 4.4 at 5.2 eV, 5.6 at 6.8 eV, 3.7 at 8.1 eV and 3.9 at 10.0 eV.", "Without the coupling, by the same functional and shift, absorption would reach 1 per μm at 5.37 eV, which is 0.34 eV above its band gap of 5.03 eV; the index at 589 nm would be 1.95; the Abbe number would be 27.4; a film's efficiency would be 0.0%."]}, "run_times": {"this_property": ["r²SCAN single point, 2 runs (12 atoms): 7 s (147 k-points) and 10 s (32 k-points) on 4 vCPUs.", "r²SCAN single point with band energies, 2 runs (12 atoms, 32 k-points): 13 s (bands at 42 k-points) and 23 s (bands at 35 k-points) on 4 vCPUs.", "HSE06 single point with band energies (12 atoms, 16 k-points, bands at 3 k-points): 12 s on 16 vCPUs (Intel Xeon).", "r²SCAN+SOC single point with band energies (12 atoms, 32 k-points, with a search for the band edges over many further k-points): 13 s on 16 vCPUs (Intel Xeon).", "r²SCAN+SOC single point with independent-particle optics (12 atoms, 75 k-points, 4,800-point k-mesh for the optics, 244 bands): 13 min on 16 vCPUs (Intel Xeon).", "r²SCAN single point with independent-particle optics (12 atoms, 75 k-points, 4,800-point k-mesh for the optics, 122 bands): 51 s on 16 vCPUs (AMD EPYC).", "r²SCAN single point with independent-particle optics (12 atoms, 75 k-points, 122 bands, k·p interpolation between the k-points): 70 s on 4 vCPUs (Intel Xeon).", "Together these used 4.1 vCPU-hours."]}}